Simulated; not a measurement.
{"property": "hyperfine couplings of a paramagnetic defect, as ESR and ENDOR would see them", "host": "hafnon, HfSiO₄", "formula": "HfSiO4", "defect": "P on a site of Si next to a vacancy of Hf", "symbol": "P_Si–v_Hf", "charge": 0, "spin_S": "1/2", "method": "Every coupling is calculated by DFT, and not measured, in the plane-wave PAW program VASP 6.6.1 (a patched build), with the tensors as in Szász, Hornos, Marsman and Gali (Phys. Rev. B 88, 075202). Each is under its method's name: the screened hybrid HSE06; DD-PBE0, an unscreened hybrid with a share of 1/ε∞ = 0.269 of exact exchange (with ε∞ from r²SCAN in our DFT code); the meta-GGA r²SCAN; or the GGA PBEsol. With less exact exchange a trapped carrier tends to spread further. The cell has 180 sites, on r²SCAN's lattice from our DFT code, with the Γ point alone, a cutoff of 400 eV and the PAW files Hf_sv, O, P_GW and Si_GW. The starting structure and the spin came from an earlier search over sites, shapes and spins, in r²SCAN and HSE06 in our DFT code. HSE06 relaxed it at that spin, aiming at forces under 0.05 eV/Å. Each method was then made self-consistent at that one structure and spin, from HSE06's orbitals. The contact term includes VASP's perturbative term for the core's polarisation at O, which VASP finds with a GGA's potential in every method. It leaves out the frozen core's polarisation at Hf, P and Si. No quadrupole coupling is given for Hf, as the field gradient there depends too much on the PAW file or on spin–orbit coupling. The calculation is scalar-relativistic, with no spin–orbit coupling, and so has no g shift and no orbital term. It has no vibrations either. Nuclear spins, moments and abundances are from EasySpin's table, after Stone (IAEA INDC(NDS)-0658 and 0650).", "lab_check": "For nuclei other than transition-metal guests' own, the method passed its check against 73 measured couplings of 45 centres: HSE06's median error in a coupling's size was 7%, with 65 within 30%. DD-PBE0's was 7%, r²SCAN's 10% and PBEsol's 19%. HSE06's median error in 16 measured quadrupole couplings' sizes was 8%, and 58 of 71 centres had the point group of their source's model. Signs weren't checked, and many of the measured values were read from abstracts or from others' tables. Another 8 measured centres have no finished calculation.", "known_error": "In tests in HSE06 on a few centres, the largest coupling of the atom with the most spin changed by up to 7% in a cell twice as large (5 centres, in SiC, AlN, Si₃N₄ and HfO₂), by up to 3% with a higher cutoff and finer grids (9 centres), and by under 1% when relaxed further (10). In the first two of those tests, weaker couplings changed by up to 11% and 6%. All of those were at the Γ point. For five more centres in smaller cells of InGaZnO₄, In₂O₃ and ZnO, three of them at a mean-value point, the higher cutoff and finer grids changed none by over 4%. In narrower gaps the spin reaches further, and the errors are larger: for Se⁺ in Si, in PBEsol, 512 sites on a mesh changed the nearest Si's coupling by about 20%, and a weaker one by over a factor of two. Each PAW file was tested on a few small radicals or free ions, against all-electron X2C in PySCF in the same functional, with the coupling's operator by our own code. Each isotope below has VASP's error in a for the worst test with s-like spin, and for the worst with pure p or d spin, whose a comes from polarisation alone, where there was such a test. Those errors are percentages of the all-electron HSE06 value, and a positive one lies on the side away from zero. With p or d spin, much of r²SCAN's and PBEsol's difference from HSE06 in a is this error in the core's treatment, so b and the atoms' spins compare the functionals more fairly. The field gradients weren't tested in that way. Quadrupole couplings of B, Zn, Ga, Ge and In may be somewhat off. Searching 61 defects again, with three times the random moves, found a lower state at 7 of their 183 stable charges (4%).", "definitions": "Couplings are for H = S·A·I, with the state's whole spin S, and include the sign of the isotope's magnetic moment. The isotropic part a is the contact term. The axial part b is half of the dipolar principal value of largest size, so an axial tensor has a + 2b along its axis and a − b across it. At g = 2, 28.0 MHz splits a line by 1 mT. Vzz is the electric field gradient's principal value of largest size, and η is |Vxx − Vyy|/|Vzz|. In the methods other than HSE06, b and Vzz are from the principal values whose axes lie nearest to HSE06's. An atom's spin is the net spin, in electrons, of all the space that is nearer to it than to any other atom, so a vacancy's is shared among its neighbours. The parts by angular momentum are those within its PAW sphere, which misses much of a diffuse orbital and can take in some of a neighbour's. Places are in Å from the defect's middle. They and the axes are in the Cartesian frame of the primitive cell below. A small v is a vacancy.", "notes": ["In the search this charge was never the lowest, at any Fermi level in the gap, so it would be seen only out of equilibrium, as after light or irradiation."], "structure_in_HSE06": {"in_words": "One P lies on a 4-fold site of Si, with 4 O at 1.50 to 1.56 Å. An 8-fold site of Hf is empty, 3.64 Å from the P. Of the host's other atoms, these have drawn together: O–O from 2.83 to 1.45 Å.", "atoms_as_element_x_y_z_spin": ["P -1.66 0.00 0.75 0.00", "O -0.53 0.01 -0.24 0.00", "O -2.90 -0.01 -0.16 0.00", "O -1.67 1.17 1.77 0.00", "O -1.64 -1.17 1.78 0.00", "O 3.19 0.39 0.27 0.00", "O 1.69 -2.09 -1.20 0.89", "O 1.63 2.20 -1.06 0.00", "O 2.26 1.04 1.17 0.00", "O 3.01 -0.01 -2.78 0.00", "O 0.35 -0.04 -2.82 0.01", "O 1.61 -1.47 1.41 0.00", "Si 1.69 -0.01 -3.68 0.00"]}, "spin_on_all_atoms_by_element": {"HSE06": {"Hf": -0.01, "O": 1.01, "P": 0.0, "Si": -0.01}, "DD-PBE0": {"Hf": -0.01, "O": 1.01, "P": 0.0, "Si": -0.01}, "r²SCAN": {"Hf": -0.01, "O": 1.02, "P": 0.0, "Si": -0.01}, "PBEsol": {"Hf": -0.01, "O": 1.02, "P": 0.0, "Si": -0.01}}, "isotopes": {"³¹P": {"I": "1/2", "γ/2π_MHz/T": 17.251, "natural_abundance_percent": 100.0, "tests_on_radicals": {"with s-like spin": {"all_electron_a_in_HSE06_MHz": 1159, "VASP's_error_percent": {"HSE06": 2, "r²SCAN": -4, "PBEsol": 3}}, "with pure p spin": {"all_electron_a_in_HSE06_MHz": 131, "VASP's_error_percent": {"HSE06": 14, "r²SCAN": -21, "PBEsol": 31}}, "VASP's_error_in_b_in_HSE06_percent": -1}}, "¹⁷O": {"I": "5/2", "γ/2π_MHz/T": -5.774, "Q_barn": -0.0256, "natural_abundance_percent": 0.038, "tests_on_radicals": {"with s-like spin": {"all_electron_a_in_HSE06_MHz": -275, "VASP's_error_percent": {"HSE06": 3, "r²SCAN": 15, "PBEsol": 6}}, "with pure p spin": {"all_electron_a_in_HSE06_MHz": -58.8, "VASP's_error_percent": {"HSE06": 5, "r²SCAN": 69, "PBEsol": 19}}, "VASP's_error_in_b_in_HSE06_percent": 2}}, "²⁹Si": {"I": "1/2", "γ/2π_MHz/T": -8.465, "natural_abundance_percent": 4.6832, "tests_on_radicals": {"with s-like spin": {"all_electron_a_in_HSE06_MHz": -416, "VASP's_error_percent": {"HSE06": 1, "r²SCAN": -5, "PBEsol": 2}}, "with pure p spin": {"all_electron_a_in_HSE06_MHz": -145, "VASP's_error_percent": {"HSE06": 3, "r²SCAN": -15, "PBEsol": 8}}, "VASP's_error_in_b_in_HSE06_percent": -1}}, "¹⁷⁷Hf": {"I": "7/2", "γ/2π_MHz/T": 1.728, "Q_barn": 3.37, "natural_abundance_percent": 18.6, "tests_on_radicals": {"with pure d spin": "none", "with s-like spin": {"all_electron_a_in_HSE06_MHz": 511, "VASP's_error_percent": {"HSE06": 10, "r²SCAN": 10, "PBEsol": 12}}, "VASP's_error_in_b_in_HSE06_percent": -7}}}, "about_the_shells": "No symmetry was imposed on the runs. The approximate point group has those of the crystal's operations that keep the nearby atoms within 0.07 Å (0.2 Å in a flexible network, if its bonds match), and the main spins and their couplings within 15%, in HSE06 or on a mesh if one was run. Spins and tensors are averaged over it, since the supercell and its k-point often have less symmetry than the defect. Where they split like nuclei by more than that, the group found is too low. A shell is the nuclei of one element that lie about as far from the defect's middle and whose principal values match within about 5% of the largest, by symmetry or by chance. Its values are their mean, and its place, neighbours and axis are those of one of them. Only the defect's own atoms, those with the most spin and the most strongly coupled are given, and none that lies nearly as close to the defect's image in the next cell. The values are for one frozen structure, whose spin can be gathered on fewer atoms than ESR finds. A real centre that hops or tunnels between like distortions shows their average, and one on another of the host's sites may differ.", "approximate_point_group": "C1", "shells": [{"nucleus": "³¹P", "count": 1, "role": "the defect's own", "place_Å": "-1.66 0.00 0.75", "from_the_nearest_atom_with_the_most_spin_Å": 4.4, "neighbours": "4 O at 1.50 to 1.56 Å", "spin_on_each_atom": {"HSE06": 0.0, "DD-PBE0": 0.0, "r²SCAN": 0.0, "PBEsol": 0.0}, "isotropic_a_MHz": {"HSE06": -0.3, "DD-PBE0": -0.27, "r²SCAN": -0.7, "PBEsol": -1.4}, "axial_b_MHz": {"HSE06": 0.34, "DD-PBE0": 0.35, "r²SCAN": 0.32, "PBEsol": 0.28}, "principal_values_in_HSE06_MHz": [-0.68, -0.61, 0.39], "axis_of_b_in_HSE06": "0.73 -0.48 -0.48"}, {"nucleus": "¹⁷O", "count": 1, "role": "the one with the most spin in HSE06", "place_Å": "1.69 -2.09 -1.20", "neighbours": "1 Si at 1.70 Å and 1 Hf at 2.36 Å", "spin_on_each_atom": {"HSE06": 0.888, "DD-PBE0": 0.897, "r²SCAN": 0.808, "PBEsol": 0.636}, "spin_in_its_sphere_in_HSE06": {"s": 0.011, "p": 0.699}, "isotropic_a_MHz": {"HSE06": -39.7, "DD-PBE0": -41.1, "r²SCAN": -87.9, "PBEsol": -17.3}, "core's_part_of_a_in_HSE06_MHz": 110, "axial_b_MHz": {"HSE06": -131, "DD-PBE0": -132, "r²SCAN": -121, "PBEsol": -92.7}, "principal_values_in_HSE06_MHz": [-301, 92.8, 89.5], "axis_of_b_in_HSE06": "0.99 -0.12 0.06", "quadrupole_coupling_eQVzz/h_MHz": {"HSE06": -14.8, "DD-PBE0": -15.0, "r²SCAN": -13.4, "PBEsol": -9.61}, "η_in_HSE06": 0.36}, {"nucleus": "²⁹Si", "count": 1, "place_Å": "1.66 -3.39 -2.29", "from_the_nearest_atom_with_the_most_spin_Å": 1.7, "neighbours": "4 O at 1.61 to 1.70 Å", "spin_on_each_atom": {"HSE06": -0.004, "DD-PBE0": -0.004, "r²SCAN": -0.008, "PBEsol": -0.005}, "spin_in_its_sphere_in_HSE06": {"s": -0.004, "p": -0.009, "d": 0.003}, "isotropic_a_MHz": {"HSE06": 32.9, "DD-PBE0": 33.0, "r²SCAN": 33.8, "PBEsol": 28.3}, "axial_b_MHz": {"HSE06": -0.99, "DD-PBE0": -0.98, "r²SCAN": -0.87, "PBEsol": -0.66}, "principal_values_in_HSE06_MHz": [34.3, 33.6, 30.9], "axis_of_b_in_HSE06": "0.08 0.56 0.82"}, {"nucleus": "¹⁷O", "count": 1, "place_Å": "3.69 -3.25 0.29", "from_the_nearest_atom_with_the_most_spin_Å": 2.76, "neighbours": "1 Si at 1.63 Å and 2 Hf at 2.10 to 2.33 Å", "spin_on_each_atom": {"HSE06": 0.029, "DD-PBE0": 0.027, "r²SCAN": 0.039, "PBEsol": 0.05}, "spin_in_its_sphere_in_HSE06": {"s": 0.001, "p": 0.026}, "isotropic_a_MHz": {"HSE06": -6.23, "DD-PBE0": -6.36, "r²SCAN": -8.05, "PBEsol": -4.46}, "core's_part_of_a_in_HSE06_MHz": 4.31, "axial_b_MHz": {"HSE06": -5.52, "DD-PBE0": -5.27, "r²SCAN": -7.2, "PBEsol": -8.28}, "principal_values_in_HSE06_MHz": [-17.3, -0.78, -0.65], "axis_of_b_in_HSE06": "0.61 -0.58 0.54", "quadrupole_coupling_eQVzz/h_MHz": {"HSE06": 2.9, "DD-PBE0": 2.89, "r²SCAN": 2.67, "PBEsol": 2.54}, "η_in_HSE06": 0.91}, {"nucleus": "¹⁷⁷Hf", "count": 1, "place_Å": "1.65 -3.34 0.80", "from_the_nearest_atom_with_the_most_spin_Å": 2.36, "neighbours": "8 O at 1.97 to 2.36 Å", "spin_on_each_atom": {"HSE06": -0.009, "DD-PBE0": -0.008, "r²SCAN": -0.009, "PBEsol": -0.008}, "spin_in_its_sphere_in_HSE06": {"p": -0.001, "d": -0.008}, "isotropic_a_MHz": {"HSE06": -11.9, "DD-PBE0": -11.9, "r²SCAN": -12.0, "PBEsol": -10.5}, "axial_b_MHz": {"HSE06": -0.5, "DD-PBE0": -0.51, "r²SCAN": -0.54, "PBEsol": -0.47}, "principal_values_in_HSE06_MHz": [-12.9, -11.6, -11.2], "axis_of_b_in_HSE06": "-0.14 -0.61 0.78"}, {"nucleus": "¹⁷O", "count": 1, "place_Å": "-0.40 -3.29 0.32", "from_the_nearest_atom_with_the_most_spin_Å": 2.85, "neighbours": "1 Si at 1.63 Å and 2 Hf at 2.11 to 2.26 Å", "spin_on_each_atom": {"HSE06": 0.014, "DD-PBE0": 0.013, "r²SCAN": 0.018, "PBEsol": 0.024}, "spin_in_its_sphere_in_HSE06": {"s": 0.001, "p": 0.013}, "isotropic_a_MHz": {"HSE06": -3.38, "DD-PBE0": -3.45, "r²SCAN": -3.96, "PBEsol": -2.55}, "core's_part_of_a_in_HSE06_MHz": 2.13, "axial_b_MHz": {"HSE06": -2.92, "DD-PBE0": -2.82, "r²SCAN": -3.54, "PBEsol": -4.05}, "principal_values_in_HSE06_MHz": [-9.23, -0.51, -0.41], "axis_of_b_in_HSE06": "0.65 0.57 -0.51", "quadrupole_coupling_eQVzz/h_MHz": {"HSE06": 2.92, "DD-PBE0": 2.92, "r²SCAN": 2.66, "PBEsol": 2.53}, "η_in_HSE06": 0.87}, {"nucleus": "¹⁷O", "count": 1, "place_Å": "0.44 -3.30 -3.33", "from_the_nearest_atom_with_the_most_spin_Å": 2.75, "neighbours": "1 Si at 1.61 Å and 2 Hf at 2.12 to 2.28 Å", "spin_on_each_atom": {"HSE06": 0.02, "DD-PBE0": 0.019, "r²SCAN": 0.028, "PBEsol": 0.035}, "spin_in_its_sphere_in_HSE06": {"p": 0.019}, "isotropic_a_MHz": {"HSE06": -1.08, "DD-PBE0": -1.18, "r²SCAN": -2.21, "PBEsol": -0.23}, "core's_part_of_a_in_HSE06_MHz": 3.12, "axial_b_MHz": {"HSE06": -4.06, "DD-PBE0": -3.88, "r²SCAN": -5.32, "PBEsol": -6.01}, "principal_values_in_HSE06_MHz": [-9.2, 3.06, 2.89], "axis_of_b_in_HSE06": "0.06 0.70 0.71", "quadrupole_coupling_eQVzz/h_MHz": {"HSE06": -2.88, "DD-PBE0": -2.9, "r²SCAN": -2.57, "PBEsol": -2.27}, "η_in_HSE06": 0.87}, {"nucleus": "¹⁷⁷Hf", "count": 1, "place_Å": "1.66 -6.62 -0.75", "from_the_nearest_atom_with_the_most_spin_Å": 4.55, "neighbours": "8 O at 2.10 to 2.27 Å", "spin_on_each_atom": {"HSE06": -0.001, "DD-PBE0": -0.001, "r²SCAN": -0.001, "PBEsol": -0.001}, "spin_in_its_sphere_in_HSE06": {"d": -0.001}, "isotropic_a_MHz": {"HSE06": -1.41, "DD-PBE0": -1.41, "r²SCAN": -1.48, "PBEsol": -1.66}, "axial_b_MHz": {"HSE06": -0.05, "DD-PBE0": -0.05, "r²SCAN": -0.05, "PBEsol": -0.06}, "principal_values_in_HSE06_MHz": [-1.51, -1.39, -1.33]}], "agreement_between_methods": {"about": "Each is against HSE06. The overlap is 1 − Σ|s − s′|/Σ(|s| + |s′|) over all atoms, and is 1 where their spins are the same. The counts and the mean are over the shells above that have a principal value of 5 MHz or more in HSE06, and the mean is of the changes' sizes, in the principal value whose axis lies nearest to that of HSE06's largest. DD-PBE0 has nearly HSE06's share of exact exchange in this host, so their agreement is little test.", "DD-PBE0": {"overlap_of_the_atoms'_spins": 0.99, "shells_with_the_same_sign_of_a": "6 of 6", "same_strongest_shell": true, "mean_change_in_the_largest_principal_value_percent": 1}, "r²SCAN": {"overlap_of_the_atoms'_spins": 0.91, "shells_with_the_same_sign_of_a": "6 of 6", "same_strongest_shell": true, "mean_change_in_the_largest_principal_value_percent": 17}, "PBEsol": {"overlap_of_the_atoms'_spins": 0.75, "shells_with_the_same_sign_of_a": "6 of 6", "same_strongest_shell": true, "mean_change_in_the_largest_principal_value_percent": 22}}, "host_crystal": {"space_group": "I4_1/amd", "primitive_cell_Å": ["3.2906 3.2906 2.9854", "-3.2906 -3.2906 2.9854", "3.2906 -3.2906 -2.9854"], "supercell_matrix": [[3, 1, 1], [-1, 0, 2], [-2, -3, -2]], "nearest_image_Å": 13.7}, "run_times": ["a rough start in PBEsol or PBEsol+U, an HSE06 relaxation, and the couplings in HSE06 and then in the three other methods, in VASP (179 atoms): 15,773 s on 16 vCPUs (AMD EPYC)."]}